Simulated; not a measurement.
{"formula": "MnGeON", "space_group": "P4/nmm", "property": "vacancy", "of": {"defect": "Ge vacancy", "charge": 0}, "method": {"name": "r²SCAN+rVV10 supercell, relaxed in a fixed cell", "program": "dft", "known_error": "In 25 pure metals the vacancy's energy was 0.3 eV from the measured one on average and up to 1.1 eV off; no alloy or metallic compound was checked, and of magnetic compounds only two oxides, whose O vacancies were 0.3 and 0.9 eV too high."}, "notes": ["The remaining notes are on the crystal's structure and ground state.", "r²SCAN+rVV10 can give a metal moments that are too large, or that the real one lacks, and can choose the wrong order."], "caution": "Some of these results are doubtful; see the notes after them.", "values": {"formation_energy_with_its_atom_put_in_its_element_eV": null, "element_as": null, "change_of_net_moment_muB": null}, "structure": {"origin_choice": 2, "cell": {"a": 3.658, "c": 8.146}, "sites": [["Mn", "2a", 0.75, 0.25, 0], ["Ge", "2c", 0.25, 0.25, 0.3772], ["O", "2b", 0.75, 0.25, 0.5], ["N", "2c", 0.25, 0.25, 0.9292]], "relaxed_in": "r²SCAN+rVV10", "starting_structure": "a calculated one from the Open Quantum Materials Database"}, "ground_state": {"method": "r²SCAN+rVV10", "program": "dft", "energy_above_hull_meV_per_atom": 349, "magnetic_order": "antiferromagnetic"}, "notes_on_the_results": {"notes": ["Another defect let the crystal relax to a form that is 36 meV per atom lower, so the crystal is unstable at 0 K, and these numbers are for the undistorted form.", "Its energy isn't settled. It seems to shift the Fermi level of so small a supercell, which can make its energy far too high. In a supercell of 64 atoms that repeats every 10.3 Å, the calculation gave 1.37 eV for the vacancy, against Ge (space group Fd-3m). A lone vacancy's energy in this crystal may be very different, so nothing here counts as a value. A learned potential (PET-OMat) finds the crystal itself ready to distort, which may be its own error, so DFT started from the undistorted crystal. Other minima weren't looked for, and one may be lower.", "The remaining notes are on the crystal's structure and ground state.", "Another structure of this formula, one from OQMD in space group Pmc2_1, lies 8 meV per atom below the crystal.", "The ground state's bands, in r²SCAN+rVV10, touch or overlap only slightly, and that functional can close a real gap."]}, "run_times": {"this_property": ["The learned potential PET-OMat, relaxations of a supercell with a vacancy (63 atoms, 1 defect position): 47 s on 16 vCPUs (AMD EPYC).", "r²SCAN+rVV10 relaxation in a fixed cell, 2 runs (16 k-points, spin-polarised): 49 s (64 atoms, 5 steps) and 74 s (63 atoms, 9 steps) on 16 vCPUs (AMD EPYC).", "r²SCAN+rVV10 single point, 2 runs (spin-polarised): 15 s (8 atoms, 1,600 k-points) and 4.9 min (63 atoms, 200 k-points) on 16 vCPUs (AMD EPYC).", "r²SCAN+rVV10 single point (8 atoms, 128 k-points, spin-polarised): 11 s on 4 vCPUs (AMD EPYC).", "Together these used 2.1 vCPU-hours.", "Its runs, timed or not, include those on the perfect crystal, but not any shared ones behind its element's energy."]}}